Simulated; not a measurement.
{"formula": "N2H7I", "space_group": "Pbcn", "property": "electric field gradients and quadrupole couplings", "method": {"name": "r²SCAN+rVV10", "program": "dft", "known_error": "In our tests on 74 crystals, 83 quadrupole couplings of various elements lay typically 10% from the measured ones, and within 25% four times in five, though small ones can be far off."}, "notes": ["The gradients are for atoms at rest. Vzz is the tensor's principal value of largest size. A coupling is the size of eQVzz/h, for the isotope's tabulated quadrupole moment Q (Stone, IAEA, INDC(NDS)-0833, 2021). A site's number counts its element's sites in the structure's order.", "Spin–orbit coupling is left out, which can move the gradients at and beside I. In our tests it moved some heavy elements' by next to nothing, and Bi's in Bi₂Se₃ by over half.", "Our tests had no ²H, and no ¹⁴N in a molecule. Where water or a CH₃, NH₃ or NH₄ group turns, a measured coupling is an average, and can be far smaller.", "The remaining notes are on the crystal's structure and ground state.", "In a crystal of molecules, the gap in r²SCAN+rVV10 was typically 35 to 45% narrower than by G₀W₀ in our tests.", "With spin–orbit coupling a gap in r²SCAN+rVV10 is usually too narrow, so it needn't be nearer the real one than the gap without."], "values": {"sites": {"N": {"Vzz_1e21_V_per_m2": -4.79, "asymmetry": 0.03, "isotope": "14N", "quadrupole_coupling_size_MHz": 2.37, "highest_NQR_line_MHz": 1.79}, "H1": {"Vzz_1e21_V_per_m2": -0.199, "asymmetry": 0.04, "isotope": "2H", "quadrupole_coupling_size_MHz": 0.014, "highest_NQR_line_MHz": 0.01}, "H2": {"Vzz_1e21_V_per_m2": 3.25, "asymmetry": 0.07, "isotope": "2H", "quadrupole_coupling_size_MHz": 0.224, "highest_NQR_line_MHz": 0.172}, "H3": {"Vzz_1e21_V_per_m2": 3.39, "asymmetry": 0.05, "isotope": "2H", "quadrupole_coupling_size_MHz": 0.234, "highest_NQR_line_MHz": 0.179}, "H4": {"Vzz_1e21_V_per_m2": 3.35, "asymmetry": 0.05, "isotope": "2H", "quadrupole_coupling_size_MHz": 0.231, "highest_NQR_line_MHz": 0.176}, "I": {"Vzz_1e21_V_per_m2": -4.58, "asymmetry": 0.05, "Vzz_axis": "at 88° to the line to its nearest atom, an H", "isotope": "127I", "quadrupole_coupling_size_MHz": 76.2, "highest_NQR_line_MHz": 22.9}}}, "structure": {"cell": {"a": 7.051, "b": 7.462, "c": 9.668}, "sites": [["N", "8d", 0.1181, 0.1331, 0.0066], ["H", "4a", 0, 0, 0], ["H", "8d", 0.0754, 0.2279, 0.0765], ["H", "8d", 0.1325, 0.1948, 0.9131], ["H", "8d", 0.2481, 0.0887, 0.0381], ["I", "4c", 0, 0.506, 0.25]], "relaxed_in": "r²SCAN+rVV10", "starting_structure": "a calculated one from the Alexandria database"}, "ground_state": {"method": "r²SCAN+rVV10", "program": "dft", "energy_above_hull_meV_per_atom": 0, "magnetic_order": "none"}, "notes_on_the_results": {"notes": ["Among the atoms of I, Vzz lies along 2 different directions.", "By Löwdin's projections, I's p orbital along the axis of Vzz holds 1.94 electrons, and the two across it 1.88 each on average. These counts move charge from anions to cations, so they compare only between sites with like neighbours, and to about 0.03 electron. In our tests an imbalance of under 0.2 electron followed the gradient poorly."]}, "run_times": {"this_property": ["r²SCAN+rVV10 single point with electric field gradients (40 atoms, 72 k-points): 14 s on 16 vCPUs (Intel Xeon).", "r²SCAN+rVV10 single point (40 atoms, 72 k-points): 14 s on 16 vCPUs (Intel Xeon).", "Together these used 7.5 vCPU-minutes."]}}